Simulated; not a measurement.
{"material": "amorphous C₆₁H₃₉ at 1.654 g/cm³", "family": "covalent amorphous films", "design": {"base": "C", "second": "H", "second_percent": 39, "third": null, "third_percent": 0, "fourth": null, "fourth_percent": 0, "packing": 65}, "nominal_atomic_percent": {"C": 61.0, "H": 39.0}, "method": "One cell of this glass, which learned potentials quenched from the melt and DFT then relaxed. One cell's values scatter about the glass's. Springs hindered gas molecules from forming while it was hot, and where there is Si they also hinder any O from bonding to C or H. The density is an input. So fast a quench leaves far more dangling bonds than a real film has, and the composition may really crystallise or unmix. VASP then calculated the cells in r²SCAN+rVV10 at one k-point, without spin. A cell counts as relaxed if no force is over 0.15 eV/Å. A learned potential proposes how the ions follow a strain or a field, and directions in which it slides are pinned. That can leave one cell's modulus a fifth too high. The moduli are Voigt's averages, an upper bound. Neighbours are counted within 0.4 Å of the sum of their covalent radii but not across four-membered rings, and their means are over the atoms other than hydrogen. The mean bond length averages each kind of bond's median, and leaves out bonds to hydrogen. The formation energy is from the elements' crystals and molecules, whose runs had their own cutoff and k-meshes, with no correction. The electrons' responses are plain r²SCAN's. The spectrum is of independent electrons on a finer mesh, with the empty bands raised by HSE06's shift. The index is at 633 nm, from ε∞ in a finite field, with that spectrum's dispersion. A defect's absorption can pull a cell's index below √ε∞.", "check_against_measurements": {"summary": "Against measurements on deposited films, at their measured densities, this method's mean error, and its root-mean-square error in a change, were: Young's modulus 15% high and 31% (9 cases, and 4 with no value); index 31% high and 76% (10 cases, and 7 with no value); dielectric constant κ 4% low and 23% (13 cases, and 1 with no value). Over amorphous materials of all sorts, they were 1% high and 2% for 50 bond lengths, and 1% high and 13% for 53 coordination numbers. The index did no better than predicting no change. No formation energy or thermal conductivity was compared.", "properties": {"Young's modulus": {"bar": "missed, with an error in a change of 31%, against a bar of 22% and 143% for predicting no change", "least_change_taken_as_resolved": "37%"}, "dielectric constant κ": {"bar": "missed, with an error in a change of 23%, against a bar of 15% and 40% for predicting no change", "least_change_taken_as_resolved": "27%"}, "mean bond length": {"bar": "missed, with an error in a change of 2.7% among films, against a bar of 2% and 22% for predicting no change", "least_change_taken_as_resolved": "4%"}, "mean coordination number": {"bar": "missed, with an error in a change of 13% (15% among films), against a bar of 10% and 69% for predicting no change", "least_change_taken_as_resolved": "17%"}}, "failed": {"refractive index": "an error in a change of 76%, against a bar of 3.5% and 18% for predicting no change"}}, "atoms_in_the_cell": {"C": 84, "H": 54}, "density_g_per_cm3": 1.654, "youngs_modulus_gpa": 91.567, "mean_coordination": 3.31, "mean_bond_length_angstrom": 1.448, "formation_energy_ev_per_atom": 0.119, "pressure_gpa": 0.972, "bulk_modulus_gpa": 63.528, "shear_modulus_gpa": 36.343, "hse06_gap_between_levels_at_gamma_ev": 0.221, "failures": ["It gave no response to a field. Its gap in r²SCAN is under 0.25 eV, which is too narrow for a finite field."], "structure_from_the_learned_potential": {"cubic_cell_side_angstrom": 10.22, "positions_angstrom": {"C": [[3.396, 7.721, 2.867], [2.481, 2.5, 6.268], [3.522, 8.387, 7.276], [3.943, 7.623, 1.583], [9.434, 8.241, 4.98], [3.253, 3.563, 1.096], [1.468, 1.421, 6.62], [8.536, 3.324, 9.558], [2.618, 1.424, 2.362], [3.599, 6.159, 6.463], [7.092, 8.34, 8.11], [6.476, 0.137, 5.137], [1.323, 0.631, 2.363], [7.774, 4.039, 0.421], [5.692, 8.373, 8.768], [9.514, 8.72, 9.093], [9.966, 10.182, 9.118], [1.477, 6.452, 2.097], [8.134, 6.685, 3.063], [8.63, 0.916, 7.213], [5.971, 2.48, 0.079], [1.916, 10.164, 6.751], [4.239, 3.968, 1.952], [0.373, 4.695, 0.155], [10.198, 7.403, 4.175], [0.111, 6.102, 2.136], [2.916, 7.471, 6.331], [10.038, 0.369, 0.335], [2.304, 3.829, 5.471], [2.52, 3.737, 3.892], [5.771, 0.776, 6.272], [9.761, 5.316, 1.114], [2.137, 7.152, 3.155], [8.072, 8.425, 9.247], [9.012, 0.933, 8.51], [8.82, 2.782, 4.191], [2.191, 6.101, 0.944], [3.378, 6.756, 0.667], [8.838, 10.103, 6.194], [2.234, 2.675, 1.594], [8.362, 1.761, 9.647], [2.88, 4.106, 9.939], [1.371, 7.412, 4.342], [4.646, 7.774, 7.877], [0.641, 1.799, 3.13], [0.842, 9.976, 1.237], [8.103, 8.524, 4.638], [3.375, 4.785, 6.171], [5.872, 0.182, 3.912], [0.249, 7.796, 9.05], [6.188, 5.413, 2.282], [5.414, 4.194, 7.51], [3.988, 0.934, 2.495], [3.638, 2.599, 6.936], [1.733, 5.012, 0.144], [8.346, 5.031, 1.203], [6.84, 1.508, 9.625], [8.65, 5.534, 6.335], [3.056, 9.719, 7.392], [8.609, 1.507, 2.058], [10.159, 4.327, 7.926], [9.519, 2.416, 2.893], [5.631, 5.504, 7.823], [9.943, 9.18, 5.913], [9.054, 1.218, 0.661], [4.542, 0.664, 3.693], [3.983, 3.921, 3.46], [4.7, 6.451, 7.394], [9.545, 6.705, 3.136], [10.006, 3.748, 9.348], [1.933, 2.58, 3.09], [0.854, 0.453, 3.742], [7.441, 8.184, 0.177], [7.759, 9.736, 5.335], [1.835, 7.958, 5.596], [6.401, 3.651, 0.635], [7.544, 5.727, 2.169], [4.255, 3.872, 6.816], [5.982, 7.842, 0.004], [9.074, 5.294, 7.567], [1.114, 9.131, 6.138], [7.415, 7.657, 3.795], [5.573, 4.413, 1.568], [5.121, 8.431, 1.123]], "H": [[5.607, 5.964, 3.006], [0.729, 10.2, 8.646], [2.552, 3.314, 9.268], [1.378, 2.541, 0.949], [7.913, 8.204, 1.149], [6.1, 0.395, 7.227], [4.593, 0.844, 1.606], [3.913, 0.845, 4.558], [6.449, 5.782, 8.469], [4.624, 3.168, 3.925], [7.967, 3.439, 4.011], [3.695, 4.648, 9.47], [7.609, 1.939, 2.054], [4.007, 1.895, 7.662], [4.715, 0.573, 6.195], [5.43, 9.424, 8.912], [0.629, 1.453, 5.931], [9.508, 3.286, 4.868], [5.755, 8.665, 1.973], [8.463, 1.886, 4.691], [8.593, 5.801, 8.398], [6.448, 10.105, 3.045], [0.038, 6.747, 9.128], [7.915, 1.676, 6.919], [8.014, 3.579, 8.623], [3.878, 8.326, 3.623], [6.034, 3.406, 7.911], [4.929, 2.221, 0.188], [1.294, 4.219, 5.602], [1.289, 8.083, 8.949], [9.095, 5.055, 5.477], [1.703, 9.677, 0.628], [7.832, 6.207, 6.127], [4.312, 4.872, 3.878], [0.927, 4.789, 7.837], [6.347, 7.752, 3.672], [0.387, 2.833, 9.375], [7.25, 7.434, 7.527], [6.538, 1.428, 8.578], [4.735, 9.393, 0.778], [1.043, 1.74, 7.578], [8.522, 0.551, 2.589], [10.197, 10.068, 3.852], [1.994, 4.619, 3.52], [5.894, 6.751, 0.039], [3.839, 6.615, 9.923], [6.641, 0.507, 10.025], [7.215, 9.138, 7.398], [5.899, 1.86, 6.261], [9.703, 3.327, 2.326], [3.628, 0.17, 8.018], [0.456, 9.036, 1.649], [10.131, 3.505, 7.209], [1.608, 0.331, 4.496]]}}, "structure_relaxed_by_dft": {"cubic_cell_side_angstrom": 10.22, "positions_angstrom": {"C": [[3.411, 7.703, 2.868], [2.487, 2.488, 6.305], [3.543, 8.371, 7.275], [3.964, 7.601, 1.579], [9.431, 8.233, 5.001], [3.235, 3.565, 1.095], [1.467, 1.408, 6.661], [8.519, 3.32, 9.549], [2.592, 1.434, 2.346], [3.624, 6.145, 6.45], [7.121, 8.375, 8.094], [6.485, 0.166, 5.104], [1.312, 0.623, 2.377], [7.753, 4.057, 0.408], [5.718, 8.375, 8.755], [9.544, 8.725, 9.089], [9.972, 10.192, 9.12], [1.481, 6.446, 2.095], [8.132, 6.688, 3.074], [8.623, 0.935, 7.21], [5.949, 2.491, 0.095], [1.919, 10.15, 6.782], [4.213, 3.982, 1.955], [0.367, 4.691, 0.142], [10.198, 7.403, 4.182], [0.114, 6.094, 2.134], [2.93, 7.455, 6.335], [10.023, 0.373, 0.343], [2.306, 3.811, 5.503], [2.498, 3.734, 3.907], [5.783, 0.814, 6.24], [9.755, 5.322, 1.101], [2.149, 7.144, 3.159], [8.102, 8.419, 9.237], [8.998, 0.938, 8.511], [8.811, 2.828, 4.175], [2.197, 6.092, 0.94], [3.397, 6.733, 0.663], [8.841, 10.139, 6.174], [2.193, 2.693, 1.594], [8.333, 1.762, 9.653], [2.875, 4.09, 9.925], [1.375, 7.401, 4.354], [4.679, 7.769, 7.856], [0.624, 1.789, 3.147], [0.79, 9.958, 1.271], [8.11, 8.536, 4.637], [3.387, 4.763, 6.186], [5.87, 0.186, 3.881], [0.284, 7.803, 9.038], [6.188, 5.4, 2.324], [5.443, 4.181, 7.503], [3.968, 0.943, 2.47], [3.65, 2.578, 6.968], [1.727, 5.006, 0.133], [8.339, 5.04, 1.193], [6.813, 1.502, 9.65], [8.641, 5.526, 6.337], [3.077, 9.706, 7.394], [8.582, 1.482, 2.071], [10.163, 4.324, 7.92], [9.5, 2.404, 2.885], [5.677, 5.5, 7.785], [9.944, 9.186, 5.917], [9.019, 1.203, 0.665], [4.551, 0.701, 3.663], [3.959, 3.945, 3.47], [4.742, 6.442, 7.359], [9.547, 6.704, 3.139], [9.998, 3.736, 9.344], [1.907, 2.584, 3.09], [0.872, 0.455, 3.771], [7.467, 8.154, 0.162], [7.772, 9.772, 5.306], [1.834, 7.94, 5.614], [6.374, 3.684, 0.623], [7.538, 5.719, 2.189], [4.269, 3.854, 6.836], [6.003, 7.817, 10.206], [9.085, 5.307, 7.568], [1.111, 9.121, 6.154], [7.413, 7.67, 3.797], [5.544, 4.431, 1.575], [5.141, 8.408, 1.113]], "H": [[5.622, 5.934, 3.076], [0.742, 0.006, 8.655], [2.545, 3.286, 9.261], [1.329, 2.58, 0.95], [7.947, 8.148, 1.134], [6.094, 0.411, 7.198], [4.538, 0.773, 1.563], [3.949, 0.94, 4.538], [6.517, 5.792, 8.4], [4.622, 3.217, 3.952], [7.988, 3.527, 3.986], [3.692, 4.622, 9.438], [7.57, 1.897, 2.087], [4.027, 1.871, 7.689], [4.72, 0.641, 6.148], [5.438, 9.425, 8.914], [0.626, 1.444, 5.97], [9.527, 3.305, 4.848], [5.778, 8.654, 1.961], [8.41, 1.954, 4.689], [8.638, 5.855, 8.397], [6.433, 10.079, 3.013], [0.077, 6.75, 9.108], [7.906, 1.7, 6.92], [7.999, 3.58, 8.611], [3.906, 8.305, 3.625], [6.074, 3.397, 7.899], [4.915, 2.205, 0.247], [1.295, 4.203, 5.65], [1.326, 8.089, 8.921], [9.061, 5.017, 5.481], [1.645, 9.595, 0.681], [7.847, 6.229, 6.122], [4.264, 4.919, 3.863], [0.937, 4.784, 7.842], [6.345, 7.785, 3.657], [0.375, 2.814, 9.372], [7.284, 7.495, 7.467], [6.48, 1.401, 8.61], [4.751, 9.37, 0.757], [1.039, 1.727, 7.622], [8.519, 0.523, 2.608], [10.219, 10.052, 3.872], [1.95, 4.62, 3.568], [5.895, 6.725, 0.003], [3.862, 6.581, 9.918], [6.622, 0.51, 10.09], [7.232, 9.216, 7.428], [5.943, 1.896, 6.237], [9.697, 3.297, 2.288], [3.665, 0.157, 8.007], [0.357, 9.044, 1.704], [10.125, 3.501, 7.199], [1.632, 0.349, 4.524]]}}, "run_times": ["melt and quenches on learned NEPs in LAMMPS, and an anneal on PET-MAD-S 1.6, 6 runs (138 to 139 atoms): 8,185 to 9,519 s each on 4 vCPUs (AMD EPYC).", "r²SCAN+rVV10 relaxation in VASP, 5 runs (138 to 139 atoms): 390 to 1,040 s each on 16 vCPUs (AMD EPYC, Intel Xeon).", "a step, with no result, 4 runs: 36 to 159 s each on 16 vCPUs (AMD EPYC, Intel Xeon).", "r²SCAN+rVV10 elastic constants in VASP, 5 runs (138 to 139 atoms): 616 to 1,527 s each on 16 vCPUs (AMD EPYC, Intel Xeon).", "HSE06 levels in VASP, 4 runs (138 to 139 atoms): 66 to 559 s each on 16 vCPUs (AMD EPYC, Intel Xeon).", "r²SCAN optical spectrum in VASP, 4 runs (138 to 139 atoms): 327 to 1,404 s each on 16 vCPUs (AMD EPYC)."]}